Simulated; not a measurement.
{"material": "amorphous SiO₂/largely crystalline HfO₂ with an oxide layer of 75% Sr and 25% Tc", "family": "dipole layers between amorphous silica and largely crystalline hafnia", "design": {"dopant": "Tc", "codopant": "Sr", "share": 75}, "added_cations_1e14_per_cm2": {"Sr": 5.44, "Tc": 1.81}, "method": "Learned potentials made this structure. NEP89 quenched the two films, and PET-MAD relaxed them, and then, with every mass set to 25 u, melted the middle of the stack at 5000 K, held it at 3200 K for 4.5 ps, cooled it to 1400 K in 9 ps and then to 100 K, and relaxed it. r²SCAN at 500 eV (PAW, Γ point, dipole correction) then relaxed it for up to 12 steps, towards 0.12 eV/Å. Atoms tagged 0 stayed where the potentials put them, and those tagged 2 moved as one body. The undoped stacks' and crystalline oxides' values were calculated beforehand in the DFT code, with the same PAW files. A threshold shift is the vacuum step of a blank, which is the same stack with a layer of HfO₂, less this stack's. In trials with Tc alone, no chain of bonds joined the silica to the hafnia in 8 of 11 cells. The shift of such a cell is that of two separate faces with the oxide between them, and not of a bonded gate stack.", "check_against_measurements": "This method missed its check: for six elements, differences between mean shifts were 0.32 V off, where 0.25 was allowed and predicting no change gives 0.44. That supports a large change's direction, and not its size. The other quantities are unchecked. Measured with Sr alone, in other stacks: the most negative of five caps of unknown dose (Kirsch et al., Applied Physics Letters, 2008), whose shifts were 0.25 to 0.6 V in size (Sivasubramani et al., VLSI Symposium 2007). No measured shift was compared for Tc.", "limits": "There is no silicon channel, gate metal or fixed charge, and the layer was put at the interface by hand. The potentials have no explicit long-range electrostatics. PET-MAD's energies favour large dipoles more than r²SCAN's do, so it probably exaggerates differences between layers. The slab's free faces can set its gap. The melt's height is fixed by an assumed volume for each oxide, which the added thickness mostly repeats.", "note": "This is one small glass. Its step scatters from glass to glass by 0.6 to 1.2 V, depending on the layer, so only the mean of many is a prediction. A state's shares are as the DFT code divides it among the atoms, and another division would give other shares.", "zero_of_the_shifts": "The blank only adds HfO₂ to HfO₂, which should shift nothing, yet its vacuum step lies 0.26 ± 0.05 V from that of the stack with no layer, for an unknown cause. So the zero of these shifts is unsure by about that much, and those from the blank were mostly more negative than the measured ones.", "threshold_shift_of_all_cells_V": {"mean": -0.883, "standard_error": 0.09, "cells": 110, "mean_from_the_stack_with_no_layer": -0.602}, "left_out_of_the_mean_because": "the gap was under 0.2 eV", "r2SCAN": {"vacuum_step_hafnia_less_silica_eV": -1.402, "slab_gap_eV": 0.028, "highest_filled_state_shares": {"O": 0.95, "Si": 0.05, "Hf": 0.0, "Sr": 0.0, "Tc": 0.0}, "lowest_empty_state_shares": {"O": 0.44, "Si": 0.0, "Hf": 0.02, "Sr": 0.01, "Tc": 0.53}, "threshold_shift_V": 0.395, "largest_force_left_eV_per_angstrom": 0.389, "dopants": {"Sr": {"effective_coordination_number": 4.62, "oxygen_bond_angstrom": 2.472, "share_of_its_oxygens_on_Si": 0.54, "share_of_its_oxygens_on_Hf": 0.36}, "Tc": {"effective_coordination_number": 4.19, "oxygen_bond_angstrom": 1.764, "share_of_its_oxygens_on_Si": 0.22, "share_of_its_oxygens_on_Hf": 0.22}}, "Si_O_Si_bridges": 43, "oxygens_on_one_Si": 10, "O_O_bonds": 0}, "structure_from_the_learned_potentials": {"cell_angstrom": [10.5, 10.5, 30.0], "elements": "O Si O Si O O O O O O Si O Si O O O O Si O Si O O O Si O O Si O O O O Si Si Si O O Si O Si O O O O O O O Si Si Si O Si O Si Si O Si O O O O Si O Si Si O O O O O O Si O O Hf O O Hf Hf Hf Hf O Hf O O Hf O Hf Hf Hf Hf O Hf O O O Hf O O Hf Hf O O O O O O O O O O O Hf Hf O O O O O Hf O Hf Hf O Hf Hf O O O Hf O O O O O O O Hf O O O O O O O O O O O Sr Tc Sr O O O Sr O O O Sr O O Sr Sr Tc O", "tags": "011100111010010010100100011001100000111000110001110100000111101111111011211212222112122221111221122112222122121211212221211211122221121111121211111111111111111111111", "positions_angstrom": [[3.092, 1.121, 7.686], [9.54, 9.533, 12.843], [5.336, 5.852, 9.809], [7.381, 10.282, 10.742], [2.183, 6.984, 5.895], [3.866, 6.94, 7.935], [1.667, 2.149, 9.741], [0.196, 5.098, 10.238], [8.196, 6.009, 15.253], [9.058, 6.115, 8.604], [1.69, 9.791, 11.154], [5.565, 9.463, 7.528], [1.804, 0.98, 8.651], [0.47, 4.325, 7.677], [3.583, 2.873, 5.872], [0.832, 9.074, 6.533], [8.279, 0.968, 10.073], [8.568, 6.41, 7.094], [1.895, 10.098, 9.578], [7.041, 9.083, 8.089], [3.903, 4.361, 8.169], [0.155, 9.654, 11.647], [1.005, 6.893, 8.206], [4.42, 4.039, 6.655], [9.868, 6.897, 6.204], [6.206, 7.696, 15.578], [5.552, 1.996, 11.129], [9.535, 0.22, 5.525], [8.294, 2.97, 8.154], [2.183, 0.676, 11.944], [5.896, 0.362, 11.039], [8.001, 0.454, 6.058], [0.483, 0.132, 6.26], [3.167, 1.306, 6.081], [6.786, 10.088, 5.32], [8.024, 4.979, 6.471], [3.711, 5.504, 14.104], [7.468, 5.04, 12.827], [8.401, 3.778, 12.566], [7.524, 7.674, 7.335], [7.779, 2.079, 5.879], [0.487, 0.898, 7.707], [7.206, 8.985, 9.71], [9.972, 4.425, 12.741], [7.997, 10.326, 7.587], [5.934, 3.531, 6.861], [3.774, 6.914, 6.291], [7.882, 2.512, 9.676], [2.395, 2.139, 11.18], [2.476, 8.396, 11.566], [7.532, 3.424, 6.803], [1.707, 3.421, 11.898], [3.947, 5.738, 9.042], [5.308, 9.598, 5.93], [4.627, 8.132, 5.579], [0.841, 7.464, 6.682], [4.285, 0.281, 5.513], [6.269, 2.632, 9.801], [8.12, 9.663, 12.043], [8.435, 2.645, 13.746], [9.156, 1.612, 14.793], [4.343, 5.45, 5.827], [0.169, 5.507, 8.639], [2.672, 6.769, 11.62], [8.476, 3.417, 10.937], [3.831, 6.29, 12.666], [1.348, 6.049, 12.32], [2.793, 6.029, 10.195], [9.616, 0.282, 13.916], [1.712, 0.873, 5.448], [0.691, 4.667, 11.683], [6.134, 2.556, 12.48], [3.765, 3.206, 22.673], [4.196, 6.76, 20.479], [0.236, 3.218, 18.865], [8.966, 8.453, 24.628], [6.747, 8.529, 19.271], [10.262, 3.202, 24.256], [2.351, 8.454, 23.155], [5.014, 3.202, 24.258], [6.486, 10.202, 22.866], [7.217, 1.206, 17.824], [5.037, 1.545, 20.127], [9.015, 6.701, 22.67], [9.304, 10.301, 20.572], [8.965, 1.455, 24.628], [10.262, 6.701, 24.256], [10.264, 10.201, 24.257], [7.6, 1.452, 23.152], [1.293, 4.941, 19.429], [2.698, 6.476, 14.982], [3.999, 3.229, 20.582], [7.898, 2.816, 18.759], [9.014, 10.201, 22.671], [3.717, 8.455, 24.631], [4.109, 0.532, 17.35], [4.258, 5.764, 16.975], [3.716, 4.959, 24.632], [2.35, 4.955, 23.156], [1.378, 8.479, 19.462], [1.413, 5.436, 17.107], [0.907, 4.952, 24.678], [3.716, 1.455, 24.63], [8.966, 4.954, 24.629], [1.237, 6.704, 22.867], [0.297, 6.757, 19.134], [9.016, 3.202, 22.67], [6.159, 8.451, 24.676], [10.388, 1.534, 20.722], [6.488, 3.202, 22.867], [8.066, 7.014, 18.91], [5.014, 10.201, 24.257], [1.383, 1.554, 19.286], [7.868, 8.503, 21.02], [6.158, 1.452, 24.679], [5.784, 10.027, 18.056], [1.237, 3.202, 22.869], [1.237, 10.204, 22.868], [7.601, 4.952, 23.152], [7.934, 1.432, 21.104], [2.349, 1.453, 23.156], [9.226, 6.705, 20.528], [5.253, 8.677, 20.738], [7.6, 8.453, 23.153], [4.139, 10.337, 20.638], [2.57, 4.986, 21.04], [5.059, 4.88, 20.386], [3.765, 10.203, 22.672], [5.013, 6.701, 24.256], [6.486, 6.702, 22.866], [3.766, 6.705, 22.672], [7.884, 4.93, 20.929], [0.419, 10.221, 19.045], [0.908, 8.452, 24.68], [2.768, 3.324, 19.014], [10.392, 8.508, 20.846], [9.047, 3.138, 20.482], [2.146, 8.278, 16.961], [5.438, 2.037, 17.183], [0.908, 1.451, 24.68], [2.767, 6.681, 18.989], [6.158, 4.951, 24.678], [2.655, 8.402, 21.023], [2.591, 1.433, 20.997], [6.906, 7.51, 13.056], [3.97, 2.293, 11.006], [0.059, 2.08, 15.395], [3.095, 10.01, 19.0], [0.096, 6.251, 14.491], [6.769, 6.574, 14.457], [6.68, 5.035, 18.607], [10.327, 4.878, 20.756], [2.144, 1.232, 17.375], [3.33, 3.977, 14.356], [1.416, 10.399, 15.359], [3.827, 0.417, 15.456], [5.341, 5.436, 14.562], [8.034, 1.276, 15.961], [5.339, 2.377, 14.624], [8.138, 10.202, 18.901], [9.862, 8.256, 13.73], [1.902, 3.258, 16.228], [7.337, 6.27, 10.631], [2.795, 6.614, 16.989], [5.425, 7.055, 18.918]]}, "structure_after_r2SCAN": {"cell_angstrom": [10.5, 10.5, 30.0], "elements": "O Si O Si O O O O O O Si O Si O O O O Si O Si O O O Si O O Si O O O O Si Si Si O O Si O Si O O O O O O O Si Si Si O Si O Si Si O Si O O O O Si O Si Si O O O O O O Si O O Hf O O Hf Hf Hf Hf O Hf O O Hf O Hf Hf Hf Hf O Hf O O O Hf O O Hf Hf O O O O O O O O O O O Hf Hf O O O O O Hf O Hf Hf O Hf Hf O O O Hf O O O O O O O Hf O O O O O O O O O O O Sr Tc Sr O O O Sr O O O Sr O O Sr Sr Tc O", "tags": "011100111010010010100100011001100000111000110001110100000111101111111011211212222112122221111221122112222122121211212221211211122221121111121211111111111111111111111", "positions_angstrom": [[3.092, 1.121, 7.686], [9.449, 9.673, 12.875], [5.317, 5.824, 9.824], [7.316, 10.359, 10.736], [2.183, 6.984, 5.895], [3.866, 6.94, 7.935], [1.789, 2.174, 9.732], [0.22, 5.143, 10.234], [8.388, 6.054, 15.032], [9.058, 6.115, 8.604], [1.617, 9.844, 11.165], [5.565, 9.463, 7.528], [1.804, 0.98, 8.651], [0.473, 4.34, 7.677], [3.583, 2.873, 5.872], [0.832, 9.074, 6.533], [8.225, 1.032, 10.061], [8.568, 6.41, 7.094], [1.829, 10.125, 9.595], [7.041, 9.083, 8.089], [3.903, 4.361, 8.169], [0.101, 9.75, 11.698], [1.005, 6.893, 8.206], [4.42, 4.039, 6.655], [9.868, 6.897, 6.204], [6.792, 8.138, 15.122], [5.577, 2.072, 11.088], [9.535, 0.22, 5.525], [8.294, 2.97, 8.154], [2.178, 0.718, 11.963], [5.818, 0.433, 11.003], [8.001, 0.454, 6.058], [0.483, 0.132, 6.26], [3.167, 1.306, 6.081], [6.786, 10.088, 5.32], [8.024, 4.979, 6.471], [3.905, 5.914, 13.969], [7.372, 5.053, 12.808], [8.308, 3.795, 12.468], [7.524, 7.674, 7.335], [7.779, 2.079, 5.879], [0.487, 0.898, 7.707], [7.19, 9.042, 9.719], [9.87, 4.569, 12.664], [7.997, 10.326, 7.587], [5.934, 3.531, 6.861], [3.774, 6.914, 6.291], [7.831, 2.558, 9.646], [2.416, 2.199, 11.21], [2.379, 8.442, 11.543], [7.532, 3.424, 6.803], [1.627, 3.42, 11.927], [3.947, 5.738, 9.042], [5.308, 9.598, 5.93], [4.627, 8.132, 5.579], [0.841, 7.464, 6.682], [4.285, 0.281, 5.513], [6.206, 2.659, 9.698], [8.042, 9.914, 12.098], [8.495, 2.689, 13.648], [9.349, 1.811, 14.725], [4.343, 5.45, 5.827], [0.172, 5.523, 8.646], [2.665, 6.832, 11.529], [8.452, 3.541, 10.82], [3.949, 6.494, 12.457], [1.412, 6.062, 12.316], [2.754, 6.06, 10.133], [9.7, 0.358, 13.986], [1.712, 0.873, 5.448], [0.655, 4.711, 11.695], [6.43, 2.677, 12.279], [4.38, 3.995, 22.32], [4.742, 7.493, 20.179], [0.782, 3.959, 18.47], [9.581, 9.242, 24.274], [7.285, 9.257, 19.005], [10.878, 3.99, 23.902], [2.966, 9.243, 22.802], [5.63, 3.991, 23.904], [7.101, 10.991, 22.512], [7.521, 1.982, 17.836], [5.715, 2.329, 19.799], [9.63, 7.49, 22.317], [9.848, 11.079, 20.231], [9.581, 2.244, 24.274], [10.878, 7.49, 23.902], [10.879, 10.99, 23.903], [8.215, 2.241, 22.799], [1.859, 5.662, 19.105], [2.972, 7.027, 14.756], [4.608, 3.974, 20.243], [8.403, 3.65, 18.455], [9.63, 10.99, 22.317], [4.332, 9.244, 24.278], [4.51, 1.212, 17.0], [4.854, 7.071, 16.562], [4.331, 5.748, 24.278], [2.965, 5.744, 22.803], [1.885, 9.282, 19.195], [1.976, 6.137, 16.905], [1.522, 5.741, 24.325], [4.331, 2.244, 24.277], [9.581, 5.742, 24.275], [1.853, 7.493, 22.514], [0.876, 7.523, 18.834], [9.632, 3.991, 22.316], [6.774, 9.24, 24.322], [10.992, 2.315, 20.388], [7.103, 3.99, 22.514], [8.632, 7.781, 18.568], [5.629, 10.99, 23.904], [1.976, 2.244, 18.998], [8.462, 9.241, 20.685], [6.774, 2.241, 24.325], [6.069, 10.782, 18.086], [1.852, 3.991, 22.515], [1.852, 10.993, 22.514], [8.216, 5.741, 22.799], [8.517, 2.209, 20.715], [2.965, 2.242, 22.803], [9.791, 7.456, 20.194], [5.824, 9.366, 20.489], [8.215, 9.242, 22.799], [4.773, 11.078, 20.255], [3.187, 5.856, 20.65], [5.642, 5.626, 20.005], [4.38, 10.992, 22.319], [5.629, 7.49, 23.903], [7.102, 7.49, 22.512], [4.381, 7.494, 22.318], [8.486, 5.731, 20.561], [0.878, 10.98, 18.712], [1.523, 9.241, 24.326], [3.293, 4.04, 18.737], [10.966, 9.293, 20.566], [9.627, 3.914, 20.124], [2.626, 9.101, 16.466], [5.815, 2.719, 16.919], [1.523, 2.24, 24.326], [3.332, 7.58, 18.562], [6.774, 5.74, 24.324], [3.252, 9.16, 20.663], [3.245, 2.191, 20.663], [7.068, 7.54, 12.593], [4.002, 2.426, 11.242], [0.311, 2.381, 15.034], [3.471, 10.889, 18.744], [0.225, 6.569, 14.428], [7.089, 6.816, 14.132], [7.263, 5.83, 18.225], [10.924, 5.612, 20.423], [2.614, 1.968, 16.976], [3.47, 4.429, 14.322], [1.99, 11.093, 14.798], [4.368, 0.972, 15.115], [5.507, 5.919, 14.458], [8.37, 1.715, 16.024], [5.701, 3.074, 14.443], [8.57, 10.916, 18.639], [9.555, 8.279, 13.624], [1.787, 3.873, 16.047], [7.384, 6.187, 10.504], [3.219, 7.456, 16.677], [5.943, 7.797, 18.586]]}, "run_times": ["melt and quench of 2 cells with the learned potential PET-MAD, 64 runs (165 atoms): 2,570 to 5,866 s each on 4 vCPUs (AMD EPYC, Intel Xeon).", "r²SCAN relaxation, 127 runs (165 atoms): 171 to 1,228 s each on 16 vCPUs (AMD EPYC, Intel Xeon).", "HSE06 single point, 4 runs (165 atoms): 699 to 2,235 s each on 16 vCPUs (AMD EPYC, Intel Xeon)."]}